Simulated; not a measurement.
{"formula": "La2NiZn3Ge4", "space_group": "P-4m2", "property": "Bader charges", "method": {"name": "r²SCAN, with Bader's analysis of the density", "program": "our DFT code", "known_error": "In our tests on over 100 crystals, our DFT code's and VASP's mean charges of an element differed by 0.01 e in the median, and by about 0.3 e at most, in perchlorates, where our DFT code's match a calculation with all the electrons."}, "notes": ["Sites are numbered by element in the order of the structure's list, and are given only where an element's atoms differ by 0.05 e or more.", "A Bader charge is not an oxidation state: in a salt it's usually smaller, and in an alloy it also counts how the atoms share the space.", "Our own script averages the atoms' charges, and gives any maximum of the density on a bond between two like atoms of a non-metal or metalloid to those atoms.", "Electrons between the atoms, as in an electride, count as an atom's unless the density has a maximum there."], "values": {"mean_charges_e": {"La": 1.51, "Ni": -0.36, "Zn": 0.01, "Ge": -0.67}, "charges_of_unlike_sites_e": {"Zn1": 0.1, "Zn2": -0.03, "Ge1": -0.57, "Ge2": -0.57, "Ge3": -0.77}, "mean_basin_volumes_Å3": {"La": 22.3, "Ni": 15.5, "Zn": 15.1, "Ge": 21.2}}, "structure": {"cell": {"a": 4.328, "c": 10.145}, "sites": [["La", "2g", 0, 0.5, 0.2399], ["Ni", "1a", 0, 0, 0], ["Zn", "1b", 0.5, 0.5, 0], ["Zn", "2g", 0, 0.5, 0.6347], ["Ge", "1c", 0.5, 0.5, 0.5], ["Ge", "1d", 0, 0, 0.5], ["Ge", "2g", 0, 0.5, 0.8774]], "relaxed_in": "r²SCAN", "starting_structure": "a calculated one from the Alexandria database"}, "ground_state": {"method": "r²SCAN", "program": "our DFT code", "energy_above_hull_meV_per_atom": 63, "magnetic_order": "none"}, "run_times": {"this_property": ["Our DFT code, r²SCAN single point with Bader charges (10 atoms, 486 k-points): 45 s on 4 vCPUs (AMD EPYC)."]}}